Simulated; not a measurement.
{"formula": "Ni2Pt", "space_group": "P1", "property": "band gap", "method": {"name": "HSE06, without phonons or spin–orbit coupling", "program": "dft", "known_error": "In our tests HSE06 closed several narrow gaps, of up to 0.3 eV, and an optical one of 0.75 eV. A zero can also be false where the real crystal has a lower symmetry."}, "notes": ["The remaining notes are on the crystal's structure and ground state.", "r²SCAN can give a metal moments that are too large, or that the real one lacks, and can choose the wrong order."], "values": {"band_gap_eV": 0.0}, "structure": {"cell": {"a": 5.178, "b": 5.253, "c": 5.775, "alpha": 103.16, "beta": 103.08, "gamma": 89.91}, "sites": [["Ni", "1a", 0, 0, 0], ["Ni", "1a", -0.0001, 0.5013, 0.0004], ["Ni", "1a", 0.1588, 0.1714, 0.6738], ["Ni", "1a", 0.1599, 0.6666, 0.6735], ["Ni", "1a", 0.3396, 0.837, 0.347], ["Ni", "1a", 0.675, 0.1695, 0.6727], ["Ni", "1a", 0.6757, 0.6675, 0.6732], ["Ni", "1a", 0.8347, 0.3383, 0.3517], ["Pt", "1a", 0.3261, 0.337, 0.3475], ["Pt", "1a", 0.4987, 0.4984, 0.9925], ["Pt", "1a", 0.4984, 0.9982, 0.9915], ["Pt", "1a", 0.8476, 0.8385, 0.3515]], "relaxed_in": "r²SCAN", "starting_structure": "a calculated one from the Alexandria database"}, "ground_state": {"method": "r²SCAN", "program": "dft", "energy_above_hull_meV_per_atom": 20, "band_gap_eV": 0.0, "band_gap_with_spin_orbit_eV": 0.0, "magnetic_order": "ferromagnetic"}, "notes_on_the_results": {"notes": ["Neither spin has a gap at the Fermi level in HSE06.", "The remaining notes are on the crystal's structure and ground state.", "Another structure of this formula, one from Alexandria in space group Cmcm, lies 13 meV per atom below the crystal."]}, "run_times": {"this_property": ["HSE06 single point with band energies (12 atoms, 112 k-points, bands at 15 k-points, spin-polarised): 7.1 min on 16 vCPUs (Intel Xeon).", "HSE06 single point (12 atoms, 112 k-points, spin-polarised): 5.5 min on 16 vCPUs (Intel Xeon).", "Together these used 3.4 vCPU-hours."]}}